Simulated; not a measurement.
{"formula": "SrPtWO6", "space_group": "P312", "property": "infrared spectrum", "method": {"name": "r²SCAN, from the harmonic vibrations at Γ and the Born charges", "program": "dft", "known_error": "In our tests of r²SCAN on 200 measured infrared and Raman lines of 41 crystals, half of the frequencies were within 1.6% and nine in ten within 7%, soft ones worst, but no intensity was compared with a measurement."}, "notes": ["By symmetry, the optical modes are 3A1, seen in Raman spectra alone; 5A2, seen in infrared spectra alone; and 8E, seen in both Raman and infrared spectra.", "Only a few kinds of bond are examined in naming a mode's motion, so it may also stretch others.", "The lines are at their harmonic, transverse frequencies. Stability away from Γ wasn't calculated. Intensities are areas, averaged over directions and for a mole of the formula as it's written. A relative one has the largest as 100, and is null where symmetry forbids the line. Brackets give the direction of the field that is absorbed. Only the main shares of the kinetic energy are given.", "The values leave out spin–orbit coupling.", "The remaining notes are on the crystal's structure and ground state.", "In our tests on compounds of Rh, Ir, Pd, Pt or Au with oxygen or a halogen, the gap in r²SCAN was typically 30 to 50% narrower than HSE06's, which may itself be too wide.", "With spin–orbit coupling a gap in r²SCAN is usually too narrow, so it needn't be nearer the real one than the gap without."], "structure": {"cell": {"a": 5.254, "c": 5.322}, "sites": [["Sr", "1a", 0, 0, 0], ["Pt", "1d", "1/3", "2/3", 0.5], ["W", "1f", "2/3", "1/3", 0.5], ["O", "6l", 0.3813, 0.0127, 0.2984]], "relaxed_in": "r²SCAN", "starting_structure": "a calculated one from the Alexandria database"}, "values": {"infrared_active_lines": 13, "strongest_line_cm-1": 487, "its_intensity_km_per_mol": 4713, "total_intensity_km_per_mol": 7761, "highest_polar_longitudinal_frequency_cm-1": 705, "lines": [{"frequency_cm-1": 95, "symmetry": "A2 (∥ c)", "relative_intensity": 3, "raman_active": false, "kinetic_energy": "Pt 32%, Sr 29%, O 21%"}, {"frequency_cm-1": 122, "symmetry": "E (⊥ c)", "relative_intensity": 4, "raman_active": true, "kinetic_energy": "Sr 84%"}, {"frequency_cm-1": 153, "symmetry": "A2 (∥ c)", "relative_intensity": 0, "raman_active": false, "kinetic_energy": "W 40%, Sr 40%"}, {"frequency_cm-1": 176, "symmetry": "E (⊥ c)", "relative_intensity": 3, "raman_active": true, "kinetic_energy": "O 55%, W 26%, Pt 18%"}, {"frequency_cm-1": 231, "symmetry": "A2 (∥ c)", "relative_intensity": 0, "raman_active": false, "kinetic_energy": "O 71%, Sr 16%"}, {"frequency_cm-1": 241, "symmetry": "E (⊥ c)", "relative_intensity": 2, "raman_active": true, "kinetic_energy": "O 57%, W 29%"}, {"frequency_cm-1": 311, "symmetry": "E (⊥ c)", "relative_intensity": 7, "raman_active": true, "kinetic_energy": "O 86%"}, {"frequency_cm-1": 327, "symmetry": "A1", "relative_intensity": null, "raman_active": true, "kinetic_energy": "O 100%"}, {"frequency_cm-1": 487, "symmetry": "E (⊥ c)", "relative_intensity": 100, "raman_active": true, "kinetic_energy": "O 88%", "motion": "stretches Pt–O"}, {"frequency_cm-1": 509, "symmetry": "A2 (∥ c)", "relative_intensity": 5, "raman_active": false, "kinetic_energy": "O 97%", "motion": "stretches W–O"}, {"frequency_cm-1": 539, "symmetry": "A2 (∥ c)", "relative_intensity": 15, "raman_active": false, "kinetic_energy": "O 84%", "motion": "stretches Pt–O"}, {"frequency_cm-1": 550, "symmetry": "E (⊥ c)", "relative_intensity": 1, "raman_active": true, "kinetic_energy": "O 99%", "motion": "stretches Pt–O"}, {"frequency_cm-1": 597, "symmetry": "E (⊥ c)", "relative_intensity": 23, "raman_active": true, "kinetic_energy": "O 93%", "motion": "stretches W–O"}, {"frequency_cm-1": 602, "symmetry": "A1", "relative_intensity": null, "raman_active": true, "kinetic_energy": "O 100%", "motion": "stretches Pt–O"}, {"frequency_cm-1": 602, "symmetry": "E (⊥ c)", "relative_intensity": 0, "raman_active": true, "kinetic_energy": "O 100%", "motion": "stretches W–O and Pt–O"}, {"frequency_cm-1": 765, "symmetry": "A1", "relative_intensity": null, "raman_active": true, "kinetic_energy": "O 100%", "motion": "stretches W–O"}]}, "ground_state": {"method": "r²SCAN", "program": "dft", "energy_above_hull_meV_per_atom": 115, "magnetic_order": "none"}, "notes_on_the_results": {"notes": ["The Born charges, as means over directions and each element's atoms, are 2.88 for Sr, 3.14 for Pt, 6.61 for W and −2.10 for O. A line's dipole needn't follow from the mean Born charges, since their principal values run from 1.24 to 4.09 for Pt, from 3.85 to 7.98 for W and from −3.62 to −0.74 for O."]}, "run_times": {"this_property": ["r²SCAN DFPT Γ-point phonons, permittivity and Born charges with their ground state (9 atoms, 5×5×5 k-mesh, further k-points of its own for the field's response): 25 s on 16 vCPUs (Intel Xeon)."]}}